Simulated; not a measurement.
{"formula": "Ag2CdGeS4", "space_group": "Pmn2_1", "property": "core-level binding energy in X-ray photoemission", "of": {"line": "S 2p3/2"}, "method": {"name": "HSE06 without the valence electrons' spin–orbit coupling, with a core electron taken out of one atom in a supercell of 32 atoms, and the valence electrons relaxed (ΔSCF)", "program": "dft", "known_error": "In our tests without moments, this calculation in HSE06 missed 25 measured lines of B to Ti by 0.45 eV on average, mostly on the low side."}, "notes": ["The hole leaves the supercell charged. The DFT code adds 0.37 eV for its periodic images, with the electrons' permittivity of 6.0 to 6.5 that it gives in r²SCAN.", "Counted from the valence band's top, an energy tells as much of that top as of the atom's charge, and a spectrum that is counted from the Fermi level would lie higher.", "The sites of S are numbered as the structure lists them, and a value without a site is the mean over its atoms.", "The energies are the calculation's own, with no measured line to set their scale. In the supercell, the DFT code's search for a lower state of the electrons was off. Satellites, vibrations and surfaces are left out.", "The remaining notes are on the crystal's structure and ground state.", "r²SCAN puts Cu's and Ag's filled d levels too high, so such a compound's gap is typically 0.6 to 1.1 eV too narrow, and can close."], "structure": {"cell": {"a": 7.79, "b": 7.096, "c": 6.656}, "sites": [["Ag", "4b", 0.242, 0.1725, 0], ["Cd", "2a", 0, 0.3583, 0.4812], ["Ge", "2a", 0, 0.6734, 0.9847], ["S", "2a", 0, 0.3809, 0.8657], ["S", "2a", 0, 0.68, 0.319], ["S", "4b", 0.2317, 0.8308, 0.8778]], "relaxed_in": "r²SCAN", "starting_structure": "a calculated one from the Materials Project"}, "values": {"binding_energy_from_the_valence_band_top_eV": 160.81, "binding_energy_from_the_valence_band_top_by_site_eV": {"S1": 160.79, "S2": 160.71, "S3": 160.86}, "counted_from": "the valence band's top"}, "ground_state": {"method": "r²SCAN", "program": "dft", "energy_above_hull_meV_per_atom": 0, "magnetic_order": "none"}, "notes_on_the_results": {"notes": ["The same calculation in plain r²SCAN gives a mean of 163.30 eV. Part of that difference is the core's own, and alike in all of the element's crystals."]}, "run_times": {"this_property": ["HSE06 single point (16 atoms, 32 k-points): 45 s on 16 vCPUs (AMD EPYC).", "r²SCAN DFPT permittivity and Born charges with their ground state (16 atoms, 96 k-points, further k-points of its own for the field's response): 1.7 min on 16 vCPUs (AMD EPYC).", "pydefect, image-charge correction: 1 s on 4 vCPUs (Intel Xeon).", "HSE06 ΔSCF core-level binding energy from a ground state and a spin-polarised core-hole run, 3 runs (32 atoms, 16 k-points): 11 to 30 min each on 32 vCPUs (AMD EPYC), summing to 57 min.", "r²SCAN single point (16 atoms, 32 k-points): 14 s on 4 vCPUs (AMD EPYC).", "r²SCAN ΔSCF core-level binding energy from a ground state and a spin-polarised core-hole run, 3 runs (32 atoms, 16 k-points): 60 to 85 s each on 16 vCPUs (AMD EPYC), summing to 3.8 min.", "Together these used 32 vCPU-hours."]}}